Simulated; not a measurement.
{"material": "amorphous SiO₂/largely crystalline HfO₂ with an oxide layer of 50% Sm and 50% Ti", "family": "dipole layers between amorphous silica and largely crystalline hafnia", "design": {"dopant": "Ti", "codopant": "Sm", "share": 50}, "added_cations_1e14_per_cm2": {"Sm": 3.63, "Ti": 3.63}, "method": "Learned potentials made this structure. NEP89 quenched the two films, and PET-MAD relaxed them, and then, with every mass set to 25 u, melted the middle of the stack at 5000 K, held it at 3200 K for 4.5 ps, cooled it to 1400 K in 9 ps and then to 100 K, and relaxed it. r²SCAN in our DFT code at 500 eV (PAW, Γ point, dipole correction) then relaxed it for up to 12 steps, towards 0.12 eV/Å. Atoms tagged 0 stayed where the potentials put them, and those tagged 2 moved as one body. The undoped stacks' and crystalline oxides' values were calculated beforehand in our DFT code, with the same PAW files. A threshold shift is the vacuum step of a blank, which is the same stack with a layer of HfO₂, less this stack's. The learned potential is poor for open 4f shells, so it melted Y in place of Sm, and only the DFT relaxation tells the two apart. There Sm is trivalent, with its 4f electrons held in the core, so their levels are left out of the gap.", "check_against_measurements": "This method missed its check: for six elements, differences between mean shifts were 0.32 V off, where 0.25 was allowed and predicting no change gives 0.44. That supports a large change's direction, and not its size. The other quantities are unchecked. No measured shift was compared for Sm. Measured with Ti alone, in other stacks: about +0.25 V for 1 nm of its oxide (Maeng et al., Applied Physics Letters 96, 082905, 2010).", "limits": "There is no silicon channel, gate metal or fixed charge, and the layer was put at the interface by hand. The potentials have no explicit long-range electrostatics. PET-MAD's energies favour large dipoles more than r²SCAN's do, so it probably exaggerates differences between layers. The slab's free faces can set its gap. The melt's height is fixed by an assumed volume for each oxide, which the added thickness mostly repeats.", "note": "This is one small glass. Its step scatters from glass to glass by 0.6 to 1.2 V, depending on the layer, so only the mean of many is a prediction. A state's shares are as our DFT code divides it among the atoms, and another division would give other shares.", "caution": "Some of these results are doubtful; see the notes after them.", "zero_of_the_shifts": "The blank only adds HfO₂ to HfO₂, which should shift nothing, yet its vacuum step lies 0.26 ± 0.05 V from that of the stack with no layer, for an unknown cause. So the zero of these shifts is unsure by about that much, and those from the blank were mostly more negative than the measured ones. This layer's mean shift is negative from the blank and positive from the stack with no layer, so the calculation doesn't show which way it moves a threshold.", "threshold_shift_of_all_cells_V": {"mean": -0.202, "standard_error": 0.065, "cells": 126, "mean_from_the_stack_with_no_layer": 0.062}, "r2SCAN": {"vacuum_step_hafnia_less_silica_eV": -2.025, "slab_gap_eV": 2.964, "highest_filled_state_shares": {"Si": 0.03, "O": 0.94, "Hf": 0.0, "Ti": 0.0, "Sm": 0.02}, "lowest_empty_state_shares": {"Si": 0.01, "O": 0.19, "Hf": 0.01, "Ti": 0.78, "Sm": 0.01}, "threshold_shift_V": -0.057, "largest_force_left_eV_per_angstrom": 0.331, "dopants": {"Sm": {"effective_coordination_number": 5.07, "oxygen_bond_angstrom": 2.357, "share_of_its_oxygens_on_Si": 0.67, "share_of_its_oxygens_on_Hf": 0.17}, "Ti": {"effective_coordination_number": 4.2, "oxygen_bond_angstrom": 1.879, "share_of_its_oxygens_on_Si": 0.5, "share_of_its_oxygens_on_Hf": 0.38}}, "Si_O_Si_bridges": 39, "oxygens_on_one_Si": 19, "O_O_bonds": 0}, "structure_from_the_learned_potentials": {"cell_angstrom": [10.5, 10.5, 29.0], "elements": "Si Si Si O O Si O Si O O O O O Si O Si O Si O O O Si O O Si O O O O O Si Si Si O Si Si O Si O O O O Si O Si O O O O O Si Si O O O Si Si O O O Si O O Si O O O O O O O O Hf O O O Hf O O O O O O O O O O O Hf Hf O O O O Hf O Hf Hf Hf Hf Hf O O O O Hf O Hf O Hf Hf O O O O Hf O O Hf O Hf Hf Hf O O Hf Hf O Hf Hf O O O O Hf O O O O O O O O O Ti O O O O O O O O Sm O Sm Sm O O O Ti Sm Ti Ti O O", "tags": "1000001001111010101000100000111111001100000110100011111111101111011010001222122122122221111112211121212112121222112111222112211122122121112212211111111111111111111111", "positions_angstrom": [[3.438, 4.661, 11.079], [4.351, 6.326, 8.817], [2.448, 8.462, 7.969], [2.838, 4.144, 6.128], [7.627, 9.33, 5.271], [5.653, 1.527, 7.718], [5.088, 0.803, 9.059], [7.677, 0.293, 5.965], [6.146, 0.677, 6.399], [9.908, 3.874, 10.133], [6.046, 6.508, 12.14], [3.818, 6.101, 10.341], [2.861, 4.898, 12.61], [7.079, 5.138, 6.071], [5.756, 8.774, 13.416], [1.261, 4.443, 6.378], [4.695, 3.687, 11.151], [0.442, 7.311, 6.319], [4.643, 9.589, 11.013], [1.574, 8.473, 6.585], [0.241, 3.421, 5.577], [9.214, 2.897, 5.894], [8.635, 6.794, 12.322], [8.537, 1.519, 5.234], [8.112, 7.9, 5.901], [5.745, 7.101, 8.659], [7.882, 7.853, 7.522], [10.353, 6.924, 7.77], [6.726, 4.792, 16.477], [0.721, 1.941, 10.809], [0.249, 7.351, 9.292], [9.536, 8.027, 11.796], [5.627, 6.269, 16.298], [0.74, 6.039, 10.062], [7.291, 6.694, 8.511], [4.309, 4.074, 6.807], [3.503, 9.898, 13.603], [5.485, 7.136, 13.511], [3.362, 9.729, 8.316], [4.557, 2.524, 7.119], [8.149, 4.062, 5.509], [8.451, 0.153, 7.383], [8.473, 1.536, 8.251], [9.614, 8.034, 10.166], [3.947, 10.383, 9.717], [7.405, 5.312, 7.663], [1.444, 8.427, 9.225], [3.285, 7.091, 7.883], [7.002, 2.208, 8.321], [9.685, 7.836, 5.466], [4.827, 9.918, 12.609], [9.694, 2.399, 10.756], [7.708, 6.275, 10.003], [2.209, 3.972, 10.25], [3.904, 6.923, 13.777], [10.082, 10.116, 15.715], [1.882, 1.261, 11.655], [8.968, 1.354, 9.752], [2.808, 2.029, 12.696], [4.376, 4.826, 8.242], [7.48, 5.902, 11.588], [9.86, 4.736, 16.08], [0.93, 0.369, 12.723], [0.833, 4.502, 9.6], [0.984, 4.418, 7.998], [2.708, 0.553, 10.47], [5.646, 0.738, 13.057], [9.368, 2.627, 7.491], [0.433, 8.04, 12.58], [7.318, 6.586, 5.336], [1.026, 5.926, 5.741], [5.529, 4.662, 5.881], [1.361, 10.209, 19.69], [3.887, 6.494, 21.943], [6.374, 1.248, 23.702], [3.887, 9.994, 21.945], [6.528, 2.9, 19.583], [6.416, 6.494, 21.745], [1.169, 6.49, 21.766], [5.269, 4.692, 20.067], [6.373, 4.746, 23.7], [3.574, 1.24, 23.763], [5.176, 1.226, 19.989], [8.814, 8.242, 23.766], [1.128, 4.741, 23.722], [6.374, 8.251, 23.695], [9.143, 2.987, 21.951], [7.761, 1.25, 19.938], [6.822, 9.959, 19.616], [4.4, 8.253, 18.237], [5.376, 8.259, 20.0], [0.001, 4.857, 20.163], [2.046, 3.747, 15.168], [6.416, 10.001, 21.741], [2.426, 6.491, 23.346], [7.589, 2.644, 17.829], [1.286, 6.33, 19.646], [8.566, 4.467, 17.592], [10.261, 1.239, 22.246], [9.214, 1.231, 18.336], [7.667, 9.992, 23.33], [2.591, 4.656, 20.094], [1.17, 9.992, 21.765], [9.929, 1.053, 16.455], [1.836, 6.281, 15.189], [2.425, 2.99, 23.346], [5.07, 7.944, 16.362], [10.258, 4.739, 22.248], [0.087, 10.013, 18.311], [7.666, 6.492, 23.333], [2.425, 9.991, 23.346], [9.143, 9.99, 21.949], [0.422, 6.577, 17.834], [2.367, 1.568, 19.18], [6.418, 2.99, 21.743], [1.121, 3.212, 19.578], [8.107, 9.956, 18.08], [8.999, 2.013, 12.193], [7.666, 2.988, 23.332], [3.574, 8.241, 23.762], [5.005, 4.744, 22.226], [3.88, 4.905, 18.536], [6.939, 6.429, 19.662], [1.171, 2.986, 21.764], [3.889, 2.993, 21.947], [9.442, 8.198, 18.204], [4.042, 1.041, 18.222], [7.964, 8.201, 19.864], [5.004, 8.245, 22.224], [5.006, 1.244, 22.226], [8.255, 6.488, 18.025], [1.13, 8.243, 23.723], [8.812, 4.738, 23.764], [10.05, 3.135, 18.296], [10.259, 8.242, 22.248], [7.758, 4.568, 19.588], [0.028, 1.309, 20.109], [9.073, 10.419, 14.43], [1.13, 1.243, 23.723], [8.816, 1.238, 23.764], [4.862, 3.022, 17.954], [9.144, 6.491, 21.954], [3.573, 4.743, 23.761], [1.971, 4.258, 17.818], [3.167, 4.972, 14.378], [9.586, 8.684, 16.282], [5.499, 10.084, 17.93], [1.15, 9.95, 15.247], [4.822, 3.764, 14.379], [5.596, 6.369, 18.087], [0.372, 8.191, 20.024], [3.069, 6.816, 18.713], [4.256, 5.288, 16.332], [5.674, 10.361, 15.364], [3.008, 9.675, 18.62], [1.97, 8.205, 13.995], [5.994, 2.956, 12.57], [6.439, 1.917, 15.471], [3.914, 1.003, 16.173], [7.497, 4.355, 11.945], [1.038, 5.147, 16.396], [2.285, 1.342, 14.636], [5.595, 3.33, 16.031], [9.553, 0.325, 12.776], [6.273, 6.497, 14.786], [8.771, 9.482, 11.944]]}, "structure_after_r2SCAN": {"cell_angstrom": [10.5, 10.5, 29.0], "elements": "Si Si Si O O Si O Si O O O O O Si O Si O Si O O O Si O O Si O O O O O Si Si Si O Si Si O Si O O O O Si O Si O O O O O Si Si O O O Si Si O O O Si O O Si O O O O O O O O Hf O O O Hf O O O O O O O O O O O Hf Hf O O O O Hf O Hf Hf Hf Hf Hf O O O O Hf O Hf O Hf Hf O O O O Hf O O Hf O Hf Hf Hf O O Hf Hf O Hf Hf O O O O Hf O O O O O O O O O Ti O O O O O O O O Sm O Sm Sm O O O Ti Sm Ti Ti O O", "tags": "1000001001111010101000100000111111001100000110100011111111101111011010001222122122122221111112211121212112121222112111222112211122122121112212211111111111111111111111", "positions_angstrom": [[3.502, 4.717, 11.051], [4.351, 6.326, 8.817], [2.448, 8.462, 7.969], [2.838, 4.144, 6.128], [7.627, 9.33, 5.271], [5.653, 1.527, 7.718], [5.111, 0.8, 9.048], [7.677, 0.293, 5.965], [6.146, 0.677, 6.399], [9.99, 3.845, 10.162], [6.156, 6.528, 11.98], [3.798, 6.181, 10.333], [2.958, 5.017, 12.577], [7.079, 5.138, 6.071], [6.008, 8.802, 13.325], [1.261, 4.443, 6.378], [4.809, 3.816, 11.076], [0.442, 7.311, 6.319], [4.864, 9.549, 10.938], [1.574, 8.473, 6.585], [0.241, 3.421, 5.577], [9.214, 2.897, 5.894], [8.694, 6.936, 12.274], [8.537, 1.519, 5.234], [8.112, 7.9, 5.901], [5.745, 7.101, 8.659], [7.882, 7.853, 7.522], [10.353, 6.924, 7.77], [7.025, 4.842, 16.306], [0.844, 1.834, 10.583], [0.22, 7.389, 9.282], [9.399, 8.258, 11.7], [6.022, 6.318, 16.114], [0.662, 6.075, 10.084], [7.291, 6.694, 8.511], [4.309, 4.074, 6.807], [3.658, 9.945, 13.379], [5.723, 7.177, 13.384], [3.362, 9.729, 8.316], [4.557, 2.524, 7.119], [8.149, 4.062, 5.509], [8.451, 0.153, 7.383], [8.473, 1.536, 8.251], [9.606, 8.188, 10.097], [4.038, 10.316, 9.703], [7.405, 5.312, 7.663], [1.461, 8.412, 9.236], [3.285, 7.091, 7.883], [7.002, 2.208, 8.321], [9.685, 7.836, 5.466], [5.047, 9.918, 12.534], [9.829, 2.342, 10.7], [7.848, 6.302, 9.947], [2.24, 4.042, 10.264], [4.155, 6.984, 13.706], [10.382, 10.216, 15.593], [1.997, 1.315, 11.567], [8.976, 1.357, 9.748], [2.946, 2.197, 12.506], [4.376, 4.826, 8.242], [7.628, 5.954, 11.523], [10.172, 4.866, 15.811], [1.075, 0.557, 12.72], [0.858, 4.543, 9.599], [0.984, 4.418, 7.998], [2.83, 0.416, 10.543], [5.888, 0.725, 12.981], [9.368, 2.627, 7.491], [0.232, 8.585, 12.557], [7.318, 6.586, 5.336], [1.026, 5.926, 5.741], [5.529, 4.662, 5.881], [1.811, 10.334, 19.428], [4.417, 6.633, 21.718], [6.904, 1.386, 23.477], [4.417, 10.132, 21.72], [6.995, 3.043, 19.371], [6.946, 6.633, 21.52], [1.699, 6.629, 21.542], [5.776, 4.859, 19.879], [6.903, 4.884, 23.475], [4.104, 1.379, 23.538], [5.667, 1.338, 19.77], [9.344, 8.38, 23.541], [1.658, 4.879, 23.498], [6.904, 8.389, 23.47], [9.673, 3.126, 21.726], [8.247, 1.385, 19.73], [7.296, 10.104, 19.369], [4.863, 8.382, 18.013], [5.864, 8.394, 19.766], [0.478, 4.975, 19.96], [2.338, 3.854, 15.128], [6.946, 10.14, 21.516], [2.956, 6.63, 23.121], [8.005, 2.722, 17.596], [1.763, 6.444, 19.425], [8.904, 4.583, 17.31], [10.791, 1.378, 22.021], [9.664, 1.397, 18.13], [8.197, 10.131, 23.105], [3.086, 4.769, 19.924], [1.7, 10.131, 21.54], [10.339, 1.206, 16.225], [2.106, 6.382, 15.072], [2.955, 3.128, 23.121], [5.594, 8.014, 16.18], [10.788, 4.877, 22.023], [0.505, 10.128, 18.071], [8.196, 6.63, 23.108], [2.955, 10.13, 23.122], [9.673, 10.128, 21.724], [0.778, 6.699, 17.676], [2.809, 1.706, 18.872], [6.948, 3.129, 21.518], [1.583, 3.346, 19.351], [8.507, 10.159, 17.773], [9.213, 1.943, 12.169], [8.196, 3.127, 23.107], [4.104, 8.38, 23.537], [5.535, 4.882, 22.002], [4.344, 5.041, 18.363], [7.389, 6.554, 19.428], [1.701, 3.124, 21.539], [4.419, 3.131, 21.722], [9.896, 8.264, 18.01], [4.54, 1.189, 18.023], [8.447, 8.352, 19.605], [5.534, 8.384, 21.999], [5.536, 1.382, 22.001], [8.623, 6.616, 17.755], [1.66, 8.381, 23.498], [9.342, 4.877, 23.539], [10.489, 3.295, 18.042], [10.789, 8.38, 22.023], [8.225, 4.692, 19.328], [0.518, 1.443, 19.877], [9.123, 10.462, 14.454], [1.66, 1.382, 23.498], [9.346, 1.376, 23.54], [5.321, 3.179, 17.843], [9.674, 6.63, 21.729], [4.103, 4.882, 23.536], [2.366, 4.496, 17.706], [3.449, 5.121, 14.291], [9.953, 8.739, 16.089], [5.955, 10.206, 17.699], [1.434, 10.044, 15.092], [4.989, 3.826, 14.235], [6.0, 6.46, 17.906], [0.866, 8.334, 19.806], [3.524, 6.978, 18.54], [4.585, 5.433, 16.171], [6.654, 10.501, 15.184], [3.467, 9.828, 18.355], [2.088, 8.295, 13.758], [6.232, 2.968, 12.444], [6.982, 2.248, 14.999], [4.636, 1.404, 15.979], [7.753, 4.433, 11.913], [1.354, 5.183, 16.223], [2.682, 1.477, 14.527], [5.872, 3.321, 15.795], [9.714, 0.249, 12.745], [6.588, 6.484, 14.563], [8.563, 9.66, 11.866]]}, "notes_on_the_results": {"known_limit": "Where our DFT code holds a lanthanide's 4f shell in the core, it uses pslibrary's PAW files with an added f projector. That projector was set by agreement with VASP, so a repeat in VASP isn't wholly independent. "}, "run_times": ["melt and quench of 2 cells with the learned potential PET-MAD, 64 runs (166 atoms): 2,433 to 7,972 s each on 4 vCPUs (AMD EPYC, Intel Xeon).", "r²SCAN relaxation in our DFT code, 128 runs (166 atoms): 126 to 1,040 s each on 16 vCPUs (AMD EPYC, Intel Xeon).", "HSE06 single point in our DFT code, 4 runs (166 atoms): 474 to 921 s each on 16 vCPUs (AMD EPYC)."]}